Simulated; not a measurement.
{"formula": "SrHf(PO4)2", "space_group": "C2/m", "property": "large polarons", "method": {"name": "r²SCAN, by Fröhlich's model and Feynman's solution of it, from the band masses, the Born charges and the vibrations at Γ", "program": "dft", "known_error": "In our tests on six simple semiconductors and halides, the electrons' coupling lay within 20% of the value that follows from measurements in five (listed by Devreese, arXiv:cond-mat/0004497) and was half of it in CuCl (whose measured phonon we took from memory), and holes, edges of d or f bands and compounds of Pb, Bi or Po weren't tested."}, "notes": ["The values leave out spin–orbit coupling.", "The remaining notes are on the crystal's structure and ground state.", "The gap in r²SCAN is typically 20 to 30% too narrow, by our tests."], "caution": "Some of these results are doubtful; see the notes after them.", "values": {"electron_frohlich_coupling": null, "electron_polaron_binding_meV": null, "electron_polaron_mass_m_e": null, "hole_frohlich_coupling": null, "hole_polaron_binding_meV": null, "hole_polaron_mass_m_e": null, "mean_longitudinal_polar_phonon_meV": null}, "structure": {"cell": {"a": 8.315, "b": 5.318, "c": 7.528, "beta": 92.39}, "sites": [["Sr", "2a", 0, 0, 0], ["Hf", "2c", 0, 0, 0.5], ["P", "4i", 0.3636, 0, 0.7277], ["O", "4i", 0.2358, 0, 0.575], ["O", "4i", 0.2985, 0, 0.9111], ["O", "8j", 0.0304, 0.2625, 0.2977]], "relaxed_in": "r²SCAN", "starting_structure": "a calculated one, made by putting other elements into a structure from the Materials Project or the Crystallography Open Database and relaxing it with the learned potential PET-OMat"}, "ground_state": {"method": "r²SCAN", "program": "dft", "energy_above_hull_meV_per_atom": 9, "magnetic_order": "none"}, "notes_on_the_results": {"notes": ["A vibration at Γ is imaginary, at 32i cm⁻¹, so the crystal would distort. That vibration's kinetic energy is 52% Sr and 42% O. The model can't be solved with that vibration. ε∞, which doesn't depend on the vibrations, is 2.83."]}, "run_times": {"this_property": ["r²SCAN DFPT Γ-point phonons, permittivity and Born charges with their ground state (12 atoms, 63 k-points, further k-points of its own for the field's response): 21 s on 16 vCPUs (AMD EPYC).", "r²SCAN single point with band energies (12 atoms, 63 k-points, bands at 105 k-points): 10 s on 16 vCPUs (AMD EPYC).", "r²SCAN single point with band energies, 5 runs (12 atoms, 63 k-points): from 8 s to 10 s (both of those: bands at 10 k-points) on 4 vCPUs (AMD EPYC), summing to 46 s.", "Together these used 11 vCPU-minutes."]}}